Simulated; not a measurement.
{"formula": "CuMn3I8", "space_group": "C2/m", "property": "electric field gradients and quadrupole couplings", "method": {"name": "r²SCAN+U+rVV10 (U = 1.7 eV on Mn)", "program": "dft", "known_error": "In our tests on 74 crystals, none a known magnet or with a U, 83 quadrupole couplings lay typically 10% from the measured ones, but small ones can be far off, and in four salts with nearly degenerate d orbitals Fe's Mössbauer splittings were mostly 1.6 to 3 times too large."}, "notes": ["The gradients are for atoms at rest. Vzz is the tensor's principal value of largest size. A coupling is the size of eQVzz/h, for the isotope's tabulated quadrupole moment Q (Stone, IAEA, INDC(NDS)-0833, 2021). A site's number counts its element's sites in the structure's order.", "Spin–orbit coupling is left out, which can move the gradients at and beside I. In our tests it moved some heavy elements' by next to nothing, and Bi's in Bi₂Se₃ by over half.", "The gradients are those of the magnetic state, whose order, uneven filling of the orbitals or slight distortion can give a site a gradient or an asymmetry that the structure's symmetry forbids. Where it makes a site's atoms differ, the largest is given. An NQR line leaves out the hyperfine field of that order, which would split it.", "The remaining notes are on the crystal's structure and ground state.", "r²SCAN binds monovalent Cu in halides too weakly against divalent Cu and the metal, by 0.3 to 0.5 eV for each Cu atom in our tests against measurement. So it makes the real CuCl, CuBr and CuI unstable, and halides with less Cu too stable.", "r²SCAN+U+rVV10 can choose the wrong magnetic order, or give one to a crystal that really has none."], "caution": "Some of these results are doubtful; see the notes after them.", "values": {"sites": {"Cu": {"Vzz_1e21_V_per_m2": 7.23, "asymmetry": 0.03, "Vzz_axis": "towards a neighbouring I", "isotope": "63Cu", "quadrupole_coupling_size_MHz": 38.5, "highest_NQR_line_MHz": 19.2}, "Mn1": {"Vzz_1e21_V_per_m2": -0.21, "asymmetry": 0.41, "isotope": "55Mn", "quadrupole_coupling_size_MHz": 1.65, "highest_NQR_line_MHz": 0.479}, "Mn2": {"Vzz_1e21_V_per_m2": -1.14, "asymmetry": 0.92, "isotope": "55Mn", "quadrupole_coupling_size_MHz": 9.07, "highest_NQR_line_MHz": 2.43}, "I1": {"Vzz_1e21_V_per_m2": 23.4, "asymmetry": 0.21, "isotope": "127I", "quadrupole_coupling_size_MHz": 389, "highest_NQR_line_MHz": 116}, "I2": {"Vzz_1e21_V_per_m2": -3.12, "asymmetry": 0.41, "isotope": "127I", "quadrupole_coupling_size_MHz": 52.0, "highest_NQR_line_MHz": 15.1}, "I3": {"Vzz_1e21_V_per_m2": 6.82, "asymmetry": 0.89, "isotope": "127I", "quadrupole_coupling_size_MHz": 113, "highest_NQR_line_MHz": 30.5}}}, "structure": {"cell": {"a": 14.089, "b": 8.248, "c": 8.341, "beta": 125.48}, "sites": [["Cu", "2a", 0, 0, 0], ["Mn", "2b", 0, 0.5, 0], ["Mn", "4e", 0.25, 0.25, 0], ["I", "4i", 0.2341, 0, 0.2329], ["I", "4i", 0.2476, 0, 0.7522], ["I", "8j", 0.0002, 0.2509, 0.7555]], "relaxed_in": "r²SCAN+U+rVV10 (U = 1.7 eV on Mn)", "starting_structure": "a calculated one from the Alexandria database"}, "ground_state": {"method": "r²SCAN+U+rVV10", "program": "dft", "energy_above_hull_meV_per_atom": 31, "magnetic_order": "ferrimagnetic", "kind_of_order_is_decided_in_this_method": false}, "notes_on_the_results": {"notes": ["By Löwdin's projections, Cu's d orbitals hold 9.65 electrons, and dxy + dx²−y² − (dxz + dyz)/2 − dz² is +0.24, with z along the axis of Vzz. These counts move charge from anions to cations, so they compare only between sites with like neighbours, and to about 0.03 electron. A positive imbalance makes Vzz more positive, but uneven p orbitals, which aren't counted, often outweigh it.", "At Mn1, Mn2, I1, I2 and I3, a coarser mesh of k-points may change the gradient by up to a quarter, or by 0.04 × 10²¹ V/m² where it is small.", "Where the asymmetry is near 1, Vzz's sign and axis say little.", "The remaining notes are on the crystal's structure and ground state.", "The magnetic order is undecided, since the lowest states are too close to rank with confidence.", "The electrons with a U may settle in several states, and this is the lowest that a search found in this cell.", "The ground state's Fermi level lies about 0.4 eV below a gap of about 2.1 eV, with 1 hole between them for every 12 atoms.", "The crystal comes out as a metal with its U, which suits insulators: a U favours moments, and an order of charges or orbitals that would open a gap can be missed."]}, "run_times": {"this_property": ["r²SCAN+U+rVV10 single point with electric field gradients, 2 runs (12 atoms, spin-polarised): 2.2 min (6×6×6 k-mesh) and 6.5 min (8×8×8 k-mesh) on 16 vCPUs (Intel Xeon).", "r²SCAN+U+rVV10 single point (12 atoms, 6×6×6 k-mesh, spin-polarised): 89 s on 16 vCPUs (AMD EPYC).", "Together these used 2.7 vCPU-hours."]}}